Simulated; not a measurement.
{"formula": "YMg5Cu2", "space_group": "Immm", "property": "optical response and colour of a metal", "method": {"name": "r²SCAN", "program": "dft", "known_error": "In our tests on 21 metals, its reflectance near 633 nm missed the measured one by 4 percentage points in the median, but by 19 to 28 in copper, TiN and AuAl₂, and in an earlier test by 38 in VN."}, "notes": ["The spectrum is that of independent particles, without local fields or spin–orbit coupling. The free electrons' damping isn't calculated, but taken as 0.1 eV. The transitions between bands are smeared by 0.1 eV, and their lifetimes, which would smooth peaks and dips, are left out.", "A reflectance is a flat surface's at normal incidence, and the colour is that of its mirror reflection in daylight. They and ε are means over polarisations. The film is free-standing and has that mean ε, and the sunlight is AM1.5G. The sphere is far smaller than the wavelength, and a value for a range is a mean over photon energy.", "r²SCAN puts the filled d bands of Cu too high, so any transitions from them begin too low, in a true metal by some tenths of an eV.", "The lowest plasmon is taken as the first energy at which ε₁ rises through zero with an ε₂ under 2, or under 5 if that zero is sharp. The strongest peak of energy loss can lie far higher. Over 8 eV ε₁ often grazes zero, so the plasmon can be many eV wide, and another zero could have counted. Its energy hasn't been tested against measurement."], "structure": {"cell": {"a": 3.855, "b": 8.289, "c": 10.268}, "sites": [["Y", "2a", 0, 0, 0], ["Mg", "2d", 0.5, 0, 0.5], ["Mg", "8l", 0, 0.1921, 0.3452], ["Cu", "4j", 0.5, 0, 0.229]], "relaxed_in": "r²SCAN", "starting_structure": "a calculated one from the Alexandria database"}, "values": {"unscreened_plasma_energy_of_free_electrons_eV": 6.06, "least_unscreened_plasma_energy_over_polarisations_eV": 5.9, "polarisation_of_plasmon_and_onset": "none, as they are those of the mean ε", "lowest_plasmon_eV": 11.35, "interband_onset_eV": null, "reflectance_percent": {"450 nm": 66, "550 nm": 67, "633 nm": 68, "650 nm": 68}, "permittivity_at_633_nm": {"ε1": -11, "ε2": 16}, "interband_ε2": {"0.5 eV": 73, "0.75 eV": 43, "1 eV": 25, "1.25 eV": 22, "1.5 eV": 17, "2 eV": 15, "3 eV": 8.1, "5 eV": 2.3}, "plasmonic_quality_−ε1/ε2_at_633_nm": 0.71, "colour_CIELAB": {"L*": 85, "a*": 1, "b*": 1, "C*": 1}, "sunlight_absorbed_by_an_opaque_piece_percent": 27, "daylight_through_a_10_nm_film_percent": 27, "width_of_hyperbolic_range_eV": 0.0, "absorption_of_a_small_sphere_in_water_um2_per_um3": {"400 to 700 nm": 19, "700 to 1350 nm": 4.1}, "mean_interband_ε2_from_800_to_2500_nm": 34}, "ground_state": {"method": "r²SCAN", "program": "dft", "energy_above_hull_meV_per_atom": 46, "magnetic_order": "none"}, "notes_on_the_results": {"notes": ["The free electrons' plasma energy is 6.06 eV (6.3 along a, 5.9 along b and 6.0 along c). With the transitions between bands, the lowest plasmon lies at 11.35 eV, where the mean ε₁ rises through zero and ε₂, with the free electrons' part, is 0.36.", "The mean ε₂ of the transitions between bands is already over 1 at 0.3 eV, the lowest energy that is looked at, so no onset is given. A clear window, in which it stays under 1 just above the plasmon, is looked for only where the plasmon lies under 5 eV.", "At 633 nm, depending on the polarisation, it reflects 70% along a, 62% along b and 70% along c, a contrast of 8 points.", "The absorption of a small sphere of it in water has no strong, clear peak between 0.5 and 5 eV, but rises to 221 μm² per μm³ by 5 eV. The sphere's plasmon needs ε₁ near −3.5 and a small ε₂."]}, "run_times": {"this_property": ["r²SCAN single point with independent-particle optics (8 atoms, 432 k-points, 216-point k-mesh for the optics, 105 bands, k·p interpolation between the k-points): 67 s on 4 vCPUs (AMD EPYC)."]}}